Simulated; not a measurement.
{"material": "amorphous Si₆₈B₂₂Mg₁₀ oxynitride with 67% N", "nominal_atomic_percent": {"B": 9.4, "Mg": 4.27, "N": 38.38, "O": 18.9, "Si": 29.05}, "how_its_cells_were_made": "The learned potential PET-MAD-S 1.6 cooled 6 melts of about 96 atoms (starting temperature 3800 to 4100 K) at 100 to 110 K/ps, with its pressure corrected to DFT's, to 45% of their starting temperature, and then to 300 K in a few ps. VASP, in r²SCAN+rVV10 without spin, then relaxed each glass's atoms and volume at 0 K. Springs kept the hot anions from pairing. So fast a quench leaves more disorder than a real glass has, and the composition may really crystallise or unmix.", "cell": "Number 1 of 6. One cell's values scatter about the glass's.", "atoms_in_the_cell": {"B": 9, "Mg": 4, "N": 37, "O": 18, "Si": 28}, "structure": {"method": "A learned potential's quench, last relaxed in r²SCAN+rVV10 by our DFT code.", "cubic_cell_side_angstrom": 10.22, "positions_angstrom": {"B": [[7.78, 9.7, 6.66], [1.52, 0.53, 8.07], [10.06, 6.03, 6.22], [7.04, 4.63, 5.28], [5.79, 0.54, 10.16], [2.62, 2.72, 3.66], [5.93, 4.72, 7.63], [8.46, 7.94, 6.39], [4.49, 4.87, 5.57]], "Mg": [[0.58, 8.91, 5.48], [4.01, 0.74, 7.74], [3.83, 5.24, 2.7], [9.89, 6.34, 3.71]], "N": [[3.47, 8.98, 2.74], [9.9, 5.6, 7.59], [1.51, 0.16, 6.65], [1.59, 7.54, 4.24], [4.32, 7.77, 5.12], [5.45, 10.06, 8.97], [8.09, 3.4, 0.78], [2.03, 2.61, 5.02], [2.35, 1.6, 8.55], [3.2, 5.26, 4.9], [5.99, 9.71, 3.88], [8.03, 0.93, 2.99], [8.29, 2.99, 8.06], [6.86, 1.49, 0.06], [5.0, 0.44, 1.17], [5.99, 4.1, 8.98], [6.1, 2.62, 2.48], [7.07, 8.42, 6.36], [3.56, 5.65, 9.4], [7.47, 0.77, 6.19], [2.38, 0.64, 0.92], [9.43, 7.16, 5.71], [3.86, 2.27, 3.2], [9.81, 0.54, 1.26], [4.62, 5.01, 6.98], [0.74, 9.9, 9.12], [2.04, 3.94, 3.05], [9.0, 7.83, 9.59], [3.59, 8.35, 0.02], [9.06, 9.18, 7.12], [3.94, 2.87, 0.32], [10.02, 5.13, 1.96], [5.56, 4.44, 4.73], [4.66, 7.67, 7.78], [7.72, 6.38, 1.53], [2.57, 6.48, 1.82], [7.1, 5.11, 6.86]], "O": [[8.81, 5.29, 9.6], [7.65, 5.62, 4.22], [0.45, 5.12, 5.27], [2.42, 6.73, 6.87], [4.98, 9.96, 6.29], [9.89, 2.12, 6.17], [5.4, 1.97, 5.26], [7.81, 3.39, 5.3], [10.09, 2.63, 2.89], [0.35, 0.45, 4.24], [8.09, 8.14, 3.49], [7.32, 9.06, 1.3], [5.64, 7.21, 2.99], [1.09, 8.63, 1.6], [6.26, 7.53, 9.77], [1.25, 3.11, 0.54], [1.23, 6.75, 9.62], [5.11, 5.0, 1.31]], "Si": [[8.46, 4.7, 7.88], [8.61, 4.97, 1.11], [0.98, 1.36, 5.58], [5.33, 2.91, 3.94], [2.44, 2.1, 10.17], [2.74, 6.8, 0.2], [5.01, 8.45, 9.25], [0.72, 3.71, 1.98], [2.82, 6.92, 5.26], [3.72, 6.22, 7.8], [4.64, 4.44, 10.13], [9.58, 9.13, 8.7], [7.46, 2.03, 1.66], [9.76, 1.05, 2.83], [2.13, 7.87, 2.63], [6.03, 0.5, 5.26], [1.77, 4.3, 4.75], [4.8, 8.48, 3.63], [7.57, 7.7, 0.44], [4.66, 2.07, 1.68], [7.41, 9.56, 2.87], [8.31, 2.3, 6.41], [7.18, 6.73, 3.12], [9.99, 6.42, 9.13], [3.61, 9.69, 1.17], [7.27, 2.94, 9.5], [0.91, 10.02, 0.7], [5.32, 8.32, 6.4]]}}, "density": {"method": "The volume that VASP's r²SCAN+rVV10 gave after the learned potential's quench.", "known_error": "It was 4% from the measured density (root mean square) in 45 oxide glasses and dense films.", "g_per_cm3": 2.78}, "thermal_conductivity": {"method": "Calculated by the harmonic theory of Allen and Feldman, in r²SCAN+rVV10 without spin, by our plane-wave PAW DFT code. That relaxed the cell's atoms again at its volume, to 0.003 eV/Å, and found its force constants by perturbation theory, at 500 eV and Γ. They were interpolated to 4×4×4 wavevectors, with the long-ranged forces of the Born charges. A mode's diffusivity sums its couplings to the others by the heat flux, and we gave that sum's delta function a Gaussian's standard deviation of 1.9 meV, which is four spacings of the lower half of the modes. The modes have Bose–Einstein statistics, and the structure is frozen at every temperature. Anharmonicity, the long free paths of sound waves, any electrons' heat and a film's interfaces are left out.", "known_error": "It usually reads low, and it failed its check on films. For about 55 bulk oxide glasses at room temperature, it gave a median 0.8 of the measured value, and 0.65 to 1.1 for eight in ten. About a quarter of those were measured as diffusivities, which we multiplied by our own heat capacities. For 19 oxide and nitride films the median was 0.8 too, but that range was 0.5 to 1.6, and it predicted the changes between one laboratory's films no better than assuming none. In–Zn and In–Ga–Zn oxides read 0.45 to 0.75, and no oxide of Hf or Zr could be checked. Other temperatures are nearly unchecked, and the cold values can be much lower still, as Si₃N₄'s was at 100 K.", "at_300_k_w_per_m_k": 1.15, "along_x_y_and_z_at_300_k_w_per_m_k": [1.06, 1.13, 1.26], "by_temperature_w_per_m_k": {"100 K": 0.447, "150 K": 0.701, "200 K": 0.893, "250 K": 1.04, "300 K": 1.15, "400 K": 1.3, "500 K": 1.39, "600 K": 1.45}}, "dielectric_response": {"method": "Perturbation theory in r²SCAN+rVV10 by our DFT code, on a shifted 2×2×2 mesh, with the ions' part from the harmonic modes at Γ. One soft mode can dominate that part in a cell.", "known_error": "These weren't themselves checked against measurements. In 356 oxide cells both constants were a median 2% above those of a method in VASP, whose static constant erred by about 25% against measured oxides. That one was 1.6 to 1.8 times too high for five of nine films with much La or Zr, and only 0.4 to 0.6 of the four highest measured constants, those of Nb₂O₅, SrTa₂O₆, LaLuO₃ and a bismuth borate.", "electronic_dielectric_constant": 3.52, "static_dielectric_constant": 7.52, "mean_born_charges_e": {"B": 2.08, "Mg": 2.16, "N": -2.23, "O": -1.96, "Si": 3.23}}, "run_times": ["r²SCAN+rVV10 relaxation, perturbation theory with a field and Allen–Feldman sums in our DFT code (96 atoms): 342 s on 16 vCPUs (AMD EPYC)."]}